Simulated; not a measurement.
{"formula": "Ni3Pt", "space_group": "Pm-3m", "property": "dilute substitutional solute", "of": {"solute": "Hf"}, "method": {"name": "r²SCAN supercell, relaxed in a fixed cell and corrected for its strain", "program": "dft", "known_error": "In pure non-magnetic metals, plain r²SCAN missed 22 measured heats of solution by 0.13 eV on average and up to 0.5, 32 changes of volume by 0.6 Å³ and up to 3.8, with transition metals' the worst, and 18 bindings with a vacancy by 0.07 eV and up to 0.2, and all three heats at saturation were 0.3 to 0.7 eV too high; no compound was checked; no magnet was checked in this functional."}, "notes": ["One atom of Hf took the place of one of Ni or Pt in a ferromagnetic supercell of 64 atoms that repeats every 10.2 Å, and the atoms were relaxed in the fixed cell. Each of two unlike sites was calculated.", "No site between the atoms was calculated. Each relaxation kept its starting symmetry, so a lower form with less would have been missed. Zero-point motion and the entropy of vibrations are left out.", "The values leave out spin–orbit coupling.", "The remaining notes are on the crystal's structure and ground state.", "r²SCAN can give a metal moments that are too large, or that the real one lacks, and can choose the wrong order."], "structure": {"cell": {"a": 3.623}, "sites": [["Ni", "3c", 0, 0.5, 0.5], ["Pt", "1a", 0, 0, 0]], "relaxed_in": "r²SCAN", "starting_structure": "a calculated one from the Materials Project"}, "values": {"replaces": "Ni", "heat_of_solution_from_its_element_eV": -1.82, "chemical_potential_of_the_replaced_atom_for_that_heat_from_its_element_eV": -0.05, "heat_of_solution_at_saturation_eV": 1.76, "change_of_volume_Å3_per_solute_atom": 9.3, "solute_moment_μB": -0.1}, "ground_state": {"method": "r²SCAN", "program": "dft", "energy_above_hull_meV_per_atom": 0, "magnetic_order": "ferromagnetic"}, "notes_on_the_results": {"notes": ["Its heat of solution on Ni is −1.82 eV, counted from hcp Hf (space group P6_3/mmc), so dissolving it gives off heat. That is for the growth of the host that favours the solute most, with a chemical potential, counted from the element at 0 K, of −0.05 eV for Ni, in equilibrium with solid NiPt from the Materials Project. It would be −1.02 eV on Pt, in the growth that favours each. So those differences aren't site preferences. In a growth in which the host is poorest in Ni, the Hf prefers the site of Ni to that of Pt by 0.94 eV. In a growth in which the host is poorest in Pt, the Hf prefers the site of Ni to that of Pt by 0.75 eV. At saturation the heat on Ni is 1.76 eV, with chemical potentials, counted from the elements at 0 K, of −3.52 eV for Hf and 0.00 eV for Ni, in equilibrium with elemental Ni and solid HfPt₃ from the Materials Project. The higher that is, the less dissolves.", "Relaxing moves the nearest atoms: 8 Ni by 0.07 Å outwards on average; 4 Pt by 0.05 Å outwards on average. By the cell's stress and the host's bulk modulus, each atom of Hf would swell the crystal by 9.3 Å³, or 79% of a mean atom's volume. For the fixed cell's strain, 0.05 eV has been taken off its energy there. For so large a misfit, larger cells changed the heats by up to 0.2 eV in our tests. The Hf has a moment of 0.11 μB, against the host's. It changes the crystal's net moment by −3.02 μB."]}, "run_times": {"this_property": ["Choice of a supercell: 4 s on 16 vCPUs (AMD EPYC).", "r²SCAN single point, 3 runs (4 atoms, 3,456 k-points, spin-polarised): 12 to 16 s each on 4 vCPUs (AMD EPYC), summing to 44 s.", "r²SCAN single point, 2 runs (64 atoms, 6×6×6 k-mesh, spin-polarised): 3.0 to 5.7 min each on 16 vCPUs (AMD EPYC).", "r²SCAN relaxation in a fixed cell, 4 runs (64 atoms, 3×3×3 k-mesh, spin-polarised): from 77 s to 1.8 min (both of those: 5 steps) on 16 vCPUs (AMD EPYC), summing to 6.1 min.", "Together these used 4.0 vCPU-hours.", "Its runs, timed or not, include those on the perfect crystal, but not any shared ones behind its elements' energies and its competing phases."]}}